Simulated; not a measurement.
{"formula": "Ni2CuAuZn4", "space_group": "R-3m", "property": "orbital make-up of the electronic states", "method": {"name": "r²SCAN, with Löwdin's projections of the states", "program": "our DFT code", "known_error": "In our tests on 61 crystals, our DFT code and VASP agreed within 0.05 eV on a centre and 1 point on a share nine times in ten, but another choice of orbitals often changes a share by 10 to 60% of itself, and typically moves a centre by 0.1 eV, or by 0.3 for an early metal's d and 0.7 for a metal's p."}, "notes": ["Our DFT code projects the states on free atoms' orbitals, made orthogonal by Löwdin's method, and our own script averages over energy, so counts and shares are approximate.", "A shell's centre is the mean energy of the middle 80% of its filled states, over all its element's atoms, and its marks are the means around their 10% and 90% points. Its count includes its share of the bonds, so a formally empty shell has one too.", "In our tests against measurement (in arXiv:1505.05245 and arXiv:2007.11150), r²SCAN put the d states of Zn and Cd 1.6 to 3.2 eV too high.", "Energies are from the Fermi level, and states are counted down to −12 eV, or −17 for Zn 3d. A shell may have gaps between its marks, so its centre is a mean and needn't be a level. Weight in a distant band can pull a mark far out, and the centre too.", "Densities of states are of both spins, and are converged to about 5%, except beside narrow peaks and in dips. Those at the Fermi level are averaged over about 0.1 eV, so beside a steep edge they take in its tail.", "These states are calculated without spin–orbit coupling, which would split Au 5d."], "caution": "Some of these results are doubtful; see the notes after them.", "structure": {"cell": {"a": 4.158, "c": 20.537}, "sites": [["Ni", "6c", 0, 0, 0.2493], ["Cu", "3a", 0, 0, 0], ["Au", "3b", 0, 0, 0.5], ["Zn", "6c", 0, 0, 0.1191], ["Zn", "6c", 0, 0, 0.3704]], "relaxed_in": "r²SCAN", "starting_structure": "a calculated one from the Alexandria database"}, "values": {"filled_shells": {"Ni 3d": {"electrons_per_atom": 9.1, "centre_eV": -1.57, "lower_mark_eV": -3.0, "upper_mark_eV": -0.8}, "Cu 3d": {"electrons_per_atom": 9.8, "centre_eV": -3.38, "lower_mark_eV": -4.5, "upper_mark_eV": -2.4}, "Au 5d": {"electrons_per_atom": 9.7, "centre_eV": -5.59, "lower_mark_eV": -7.9, "upper_mark_eV": -3.8}, "Zn 3d": {"electrons_per_atom": 10.0, "centre_eV": -7.62, "lower_mark_eV": -8.1, "upper_mark_eV": -6.7}}, "states_at_the_fermi_level_per_eV_per_atom": 0.37, "mean_states_per_eV_per_atom_in_ranges_from_the_fermi_level": {"−1.5 to 0 eV": 1.06, "−0.3 to 0 eV": 0.43, "0 to 0.3 eV": 0.31, "0 to 1.5 eV": 0.27}, "shares_at_the_fermi_level_percent": {"Ni 3d": 42, "Cu 3d": 3, "Au 5d": 2, "Zn 3d": 1, "the rest": 52}, "states_at_the_fermi_level_per_eV_per_atom_of_its_element": {"Ni 3d": 0.63, "Cu 3d": 0.08, "Au 5d": 0.073, "Zn 3d": 0.008}}, "ground_state": {"method": "r²SCAN", "program": "our DFT code", "energy_above_hull_meV_per_atom": 44, "magnetic_order": "none"}, "notes_on_the_results": {"notes": ["Within 1.5 eV of the Fermi level the density of states, per eV and atom and averaged over about 0.1 eV, is highest (3.42) at −1.40 eV. It stays above half of that from −1.58 to −1.18 eV, which reaches beyond those 1.5 eV. Within 1.5 eV of the Fermi level it is lowest (0.21) at the upper end of that range.", "The rest of the states lies in shells that aren't named, such as most elements' outer s, or in no orbital, as between the atoms. At the Fermi level it is so large that the named shells are a poor description. Most metals' empty p shells aren't projected on, so their neighbours' counts and shares take in part of that weight."]}, "run_times": {"this_property": ["Our DFT code, r²SCAN single point with density of states (8 atoms, 10×10×10 k-mesh, 19×19×19 k-mesh for the density of states): 31 s on 16 vCPUs (AMD EPYC)."]}}